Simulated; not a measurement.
{"formula": "CrV2Se4S2", "space_group": "P3m1", "property": "electric field gradients and quadrupole couplings", "method": {"name": "r²SCAN+rVV10", "program": "dft", "known_error": "In our tests on 74 crystals, none a known magnet or with a U, 83 quadrupole couplings lay typically 10% from the measured ones, but small ones can be far off, and in four salts with nearly degenerate d orbitals Fe's Mössbauer splittings were mostly 1.6 to 3 times too large."}, "notes": ["The gradients are for atoms at rest. Vzz is the tensor's principal value of largest size. A coupling is the size of eQVzz/h, for the isotope's tabulated quadrupole moment Q (Stone, IAEA, INDC(NDS)-0833, 2021). A site's number counts its element's sites in the structure's order.", "The gradients are those of the magnetic state, whose order, uneven filling of the orbitals or slight distortion can give a site a gradient or an asymmetry that the structure's symmetry forbids. Where it makes a site's atoms differ, the largest is given. An NQR line leaves out the hyperfine field of that order, which would split it.", "The remaining notes are on the crystal's structure and ground state.", "Without a U, r²SCAN+rVV10 can turn an insulating sulfide or selenide with moments into a metal, as r²SCAN did GaV₄S₈ in our tests, though most such metals had no gap in HSE06 either.", "r²SCAN+rVV10 can give a metal moments that are too large, or that the real one lacks, and can choose the wrong order."], "caution": "The crystal's structure or ground state is in some doubt; see the notes after the results.", "structure": {"cell": {"a": 3.299, "c": 19.284}, "sites": [["Cr", "1a", 0, 0, 0], ["V", "1a", 0, 0, 0.3472], ["V", "1b", "1/3", "2/3", 0.6808], ["Se", "1a", 0, 0, 0.5985], ["Se", "1a", 0, 0, 0.7633], ["Se", "1b", "1/3", "2/3", 0.2647], ["Se", "1b", "1/3", "2/3", 0.4296], ["S", "1b", "1/3", "2/3", 0.0736], ["S", "1b", "1/3", "2/3", 0.9262]], "relaxed_in": "r²SCAN+rVV10", "starting_structure": "a calculated one from the Alexandria database"}, "values": {"sites": {"Cr": {"Vzz_1e21_V_per_m2": -4.62, "asymmetry": 0.0, "isotope": "53Cr", "quadrupole_coupling_size_MHz": 16.7, "highest_NQR_line_MHz": 8.37}, "V1": {"Vzz_1e21_V_per_m2": -5.22, "asymmetry": 0.0, "Vzz_axis": "along c", "isotope": "51V", "quadrupole_coupling_size_MHz": 6.57, "highest_NQR_line_MHz": 1.41}, "V2": {"Vzz_1e21_V_per_m2": -5.23, "asymmetry": 0.0, "Vzz_axis": "along c", "isotope": "51V", "quadrupole_coupling_size_MHz": 6.57, "highest_NQR_line_MHz": 1.41}, "Se1": {"Vzz_1e21_V_per_m2": -9.6, "asymmetry": 0.0}, "Se2": {"Vzz_1e21_V_per_m2": -9.7, "asymmetry": 0.0}, "Se3": {"Vzz_1e21_V_per_m2": -10.2, "asymmetry": 0.0}, "Se4": {"Vzz_1e21_V_per_m2": -9.73, "asymmetry": 0.0}, "S1": {"Vzz_1e21_V_per_m2": -4.69, "asymmetry": 0.0, "isotope": "33S", "quadrupole_coupling_size_MHz": 7.87, "highest_NQR_line_MHz": 3.93}, "S2": {"Vzz_1e21_V_per_m2": -4.39, "asymmetry": 0.0, "isotope": "33S", "quadrupole_coupling_size_MHz": 7.37, "highest_NQR_line_MHz": 3.69}}}, "ground_state": {"method": "r²SCAN+rVV10", "program": "dft", "energy_above_hull_meV_per_atom": 133, "magnetic_order": "ferrimagnetic", "kind_of_order_is_decided_in_this_method": false}, "notes_on_the_results": {"notes": ["By Löwdin's projections, V1's d orbitals hold 3.84 electrons, and dxy + dx²−y² − (dxz + dyz)/2 − dz² is −0.10, with z along the axis of Vzz; V2's d orbitals hold 3.84 electrons, and dxy + dx²−y² − (dxz + dyz)/2 − dz² is −0.10, with z along the axis of Vzz. These counts move charge from anions to cations, so they compare only between sites with like neighbours, and to about 0.03 electron. A positive imbalance makes Vzz more positive, but uneven p orbitals, which aren't counted, often outweigh it.", "At Cr, Se1, Se2, Se3, Se4, S1 and S2, a coarser mesh of k-points may change the gradient by up to a quarter, or by 0.04 × 10²¹ V/m² where it is small.", "The remaining notes are on the crystal's structure and ground state.", "The magnetic order is undecided, since the lowest states are too close to rank with confidence.", "The Cr and V ions lie on a symmetry axis and, by a rough count from the net moment, may have their d level partly filled, and no run started from a Jahn–Teller distortion that alternates from ion to ion. So r²SCAN+rVV10 could have missed a gap that needs such a distortion, or an order of the orbitals or charges."]}, "run_times": {"this_property": ["r²SCAN+rVV10 single point with electric field gradients, 2 runs (9 atoms, spin-polarised): 69 s (1,444 k-points) and 2.5 min (3,125 k-points) on 16 vCPUs (AMD EPYC).", "r²SCAN+rVV10 single point (9 atoms, 450 k-points, spin-polarised): 43 s on 16 vCPUs (AMD EPYC).", "Together these used 70 vCPU-minutes."]}}